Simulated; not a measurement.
{"series": "Splitting the dimer of Ga(OEt)Z2, in the gas", "what_changes": "the ligand Z", "about": "These values are gathered from the members' own records, and the series may have further members that aren't given here. A pair of members is compared in the methods that have both. The methods disagree on it if two put it in opposite orders, each by more than any stated margin, and it's otherwise too close to tell if one is within that margin. Signs are counted likewise. A percentage is null where the mean size is within the margin. Agreement between methods doesn't show that they're right.", "quantities": [{"quantity": "the reaction's enthalpy at 298 K, in kJ/mol", "methods_and_checks": ["Single points, in Gaussian bases, on PBE0-D3(BJ) structures, with shared vibrational and spin–orbit terms. CCSD(T) is in a triple-zeta basis, with MP2's correction to quadruple zeta. A member may never have been made. The check that follows covers only the members that are marked as within it. On 20 measured enthalpies of splitting dimers (halides of Li, Na, K, Al, Ga, In, Sn and Fe, and Al2Me6), ωB97M-V is off by a mean of 5 kJ/mol (3.1%), and passes the marks that were set beforehand."], "members": [{"member": "GaH2(OEt) (Z = H)", "note": "The dimer is bridged by 2 OEt.", "ωB97M-V": 191.9, "PBE0-D3(BJ)": 186.4, "r²SCAN-D4": 193.3, "ωB97M(2)": 193.5, "CCSD(T)": 198.0}, {"member": "GaMe2(OEt) (Z = Me)", "note": "The dimer is bridged by 2 OEt.", "ωB97M-V": 191.6, "PBE0-D3(BJ)": 183.9, "r²SCAN-D4": 189.6, "ωB97M(2)": 191.9, "CCSD(T)": 197.0}], "agreement": {"margin": 4.0, "all methods": {"on_each_member's_sign": {"agree": 2, "disagree": 0}, "on_each_pair's_order": {"agree": 0, "disagree": 0, "too_close_to_tell": 1}}, "PBE0-D3(BJ) against ωB97M-V": {"on_each_member's_sign": {"agree": 2, "disagree": 0}, "on_each_pair's_order": {"agree": 0, "disagree": 0, "too_close_to_tell": 1}, "mean_difference": -6.6, "mean_absolute_difference_as_percent_of_the_mean_size": 3.4, "mean_absolute_difference_in_changes_between_members_as_percent_of_their_mean_size": null}, "r²SCAN-D4 against ωB97M-V": {"on_each_member's_sign": {"agree": 2, "disagree": 0}, "on_each_pair's_order": {"agree": 0, "disagree": 0, "too_close_to_tell": 1}, "mean_difference": -0.3, "mean_absolute_difference_as_percent_of_the_mean_size": 0.9, "mean_absolute_difference_in_changes_between_members_as_percent_of_their_mean_size": null}, "ωB97M(2) against ωB97M-V": {"on_each_member's_sign": {"agree": 2, "disagree": 0}, "on_each_pair's_order": {"agree": 0, "disagree": 0, "too_close_to_tell": 1}, "mean_difference": 0.95, "mean_absolute_difference_as_percent_of_the_mean_size": 0.5, "mean_absolute_difference_in_changes_between_members_as_percent_of_their_mean_size": null}, "CCSD(T) against ωB97M-V": {"on_each_member's_sign": {"agree": 2, "disagree": 0}, "on_each_pair's_order": {"agree": 0, "disagree": 0, "too_close_to_tell": 1}, "mean_difference": 5.75, "mean_absolute_difference_as_percent_of_the_mean_size": 3.0, "mean_absolute_difference_in_changes_between_members_as_percent_of_their_mean_size": null}}}]}